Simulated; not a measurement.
{"formula": "AgCrTe2", "space_group": "R3m", "property": "lattice thermal conductivity", "of": {"temperature_K": 600}, "method": {"name": "the phonons' Boltzmann equation with three-phonon, four-phonon and isotope scattering but none by spins, and wave-like tunnelling between branches, on forces from r²SCAN+rVV10", "program": "The DFT code, phono3py 4.13 and FourPhonon 1.3, with our own scripts for the force constants", "known_error": "In our tests near 300 K, some in PBEsol, crystals that were too anharmonic for this method or had imaginary modes came out at 0.3 to 4 times the measured value."}, "notes": ["The crystal is taken as perfectly ordered, and any mixing of its elements on one kind of site, as in a solid solution, would usually lower the conductivity, and greatly if their masses differ widely.", "The forces are those of the antiferromagnetic state that was calculated, at 0 K. Heat that the spins carry is left out, and so is their scattering of phonons. That scattering would lower the lattice's part, above all where the spins are disordered. In our test at 300 K, MnF₂, MnO and MnTe, and NiO and Fe₂O₃ with a U, came out at 0.7 to 1.4 times their measured conductivities, but Cr₂O₃ at 3.4 times.", "An element's sites are numbered in the order in which the structure lists them.", "Wavevectors q are in the reciprocal axes of the conventional cell.", "The values leave out spin–orbit coupling.", "The remaining notes are on the crystal's structure and ground state.", "r²SCAN+rVV10 can choose the wrong magnetic order, or give one to a crystal that really has none."], "caution": "Some of these results are doubtful; see the notes after them.", "values": {"conductivity_W_per_m_K": null}, "structure": {"cell": {"a": 4.055, "c": 21.771}, "sites": [["Ag", "3a", 0, 0, 0], ["Cr", "3a", 0, 0, 0.1455], ["Te", "3a", 0, 0, 0.4091], ["Te", "3a", 0, 0, 0.877]], "relaxed_in": "r²SCAN+rVV10", "starting_structure": "a calculated one from the Materials Project"}, "ground_state": {"method": "r²SCAN+rVV10", "program": "dft", "energy_above_hull_meV_per_atom": 39, "magnetic_order": "antiferromagnetic"}, "notes_on_the_results": {"notes": ["The conductivity isn't settled, since in displacements as large as thermal motion's at 600 K the cubic forces are 31.6% of the harmonic ones, and we trust force constants of the lattice at rest only up to 30%. The fitted force constants give no imaginary phonon.", "Its phonons' widths are on average 14.5% of their frequencies, where we trust this perturbation theory only up to 8%. The solution itself came to 0.62 W/(m K), as a mean over directions. That and the figures below may be far off, and count as no values. In our tests, crystals that were too anharmonic mostly came out at 0.4 to 0.9 times their measured conductivities, but CuI at 4 times. The force constants were fitted to the forces in 108 randomly displaced supercells, without the long-range forces of Born charges, for which the crystal's gap in r²SCAN+rVV10 is too narrow.", "By direction, the solution came to 0.66 W/(m K) in the plane of a and b, and 0.52 along c.", "The heat capacity is 1.59 MJ/(m³ K). In displacements as large as classical thermal motion's, the cubic forces are 32% of the harmonic ones. The strongest bonds set that figure, which says little of a loosely held atom. Over all the modes, most of which carry little heat, the phonons' widths are on average 14.5% of their frequencies. Four-phonon collisions make 42% of the scattering of those that carry the heat.", "Half of the heat is carried by phonons below 17 cm⁻¹, and nine tenths below 113, in a spectrum that reaches 239 and whose widest gap runs from 174 to 204. Half is carried by free paths of over 30 nm, in modes that hold 0.24% of the heat capacity. Half is carried by phonons that are faster than 1.6 km/s, and half by those that live longer than 18 ps. These medians follow whichever modes still carry the heat, so more scattering can raise them.", "By frequency, in steps of 25 cm⁻¹ from zero, the shares of the heat are 67, 12, 5, 4, 3, 1, 1, 0 and 4%, with 3% above 225. By branch, counted from the lowest at each wavevector, the first 6 carry 32, 31, 19, 3, 4 and 1%, and the other 6 together 10%.", "These are the 8 modes with the largest shares of the heat on this mesh of 3,969 wavevectors, each with its number of equivalent wavevectors, its frequency, speed and lifetime, and their joint share: branch 2 at q = (1/21, 0, 0), ×6, 9 cm⁻¹, 1.9 km/s, 100 ps, 7.5%; branch 3 at q = (1/21, 0, 0), ×6, 16 cm⁻¹, 3.4 km/s, 27 ps, 6.6%; branch 1 at q = (1/21, 0, 0), ×6, 6 cm⁻¹, 1.5 km/s, 140 ps, 6.5%; branch 2 at q = (1/21, 0, 1/3), ×6, 12 cm⁻¹, 1.8 km/s, 53 ps, 3.7%; branch 2 at q = (0, 1/21, 1/3), ×6, 13 cm⁻¹, 1.8 km/s, 52 ps, 3.5%; branch 1 at q = (1/21, 0, 1/3), ×6, 12 cm⁻¹, 1.7 km/s, 52 ps, 3.2%; branch 1 at q = (0, 1/21, 1/3), ×6, 10 cm⁻¹, 1.5 km/s, 55 ps, 2.6%; branch 1 at q = (1/21, 1/21, 0), ×6, 11 cm⁻¹, 1.5 km/s, 54 ps, 2.1%. The modes nearest Γ also stand for the longer waves that the mesh misses, so their shares, and those of the lowest frequencies, depend on the mesh. The four-phonon rates are sampled at random, so the lifetime and share of a mode that is scattered mostly that way can be far off.", "It would be 65% higher without four-phonon scattering, the same with one isotope of each element, and the same by relaxation times, which treat every collision as resisting the flow. Tunnelling between modes gives 23% of it, or 0.14 W/(m K), which is left out of the shares of the heat above. Our own correction for the longest sound waves, which phono3py's mesh samples poorly, gives 13% of the conductivity. In grains of 100 nm, whose walls scatter every phonon, it is 0.46 W/(m K), or 74% as much. Of the heat in those grains, tunnelling aside, half is carried below 24 cm⁻¹ and nine tenths below 209, and the lowest three branches carry 74%. With the bulk crystal's tunnelling, the conductivity within such a grain is 0.49 W/(m K) along a, 0.49 along b and 0.41 along c. Tunnelling isn't calculated again for the mean values without four-phonon scattering, with one isotope of each element and in grains, but is held at 0.14 W/(m K).", "By the fitted force constants, the lowest optical mode at Γ is 55 cm⁻¹, moving the atoms mostly perpendicular to c, with 65% of its kinetic energy on Ag and 28% on Te (28% on Te2); and the lowest mode of the waves that double the cell, at q = (0, 0, 3/2), is 20 cm⁻¹, moving the atoms mostly perpendicular to c, with 55% of its kinetic energy on Te (29% on Te1 and 26% on Te2), 34% on Ag and 11% on Cr. Under 40 cm⁻¹ the fit can be off by tens of cm⁻¹, and can hide a weak instability.", "At 600 K its phonons are strongly damped. Heat then also shifts their frequencies, which is left out, and can change the value by a third or more.", "A separate calculation of its harmonic spectrum, by frozen waves, found no imaginary mode at its own wavevectors.", "The remaining notes are on the crystal's structure and ground state.", "Calculated moments can open a gap as narrow as this crystal's in one that is really a metal, as r²SCAN's do in TaSe₂, though a real gap may also be wider."]}, "run_times": {"this_property": ["Drawing of randomly displaced supercells: 1 s on 4 vCPUs (AMD EPYC).", "r²SCAN+rVV10 single point, 112 runs (spin-polarised): from 35 s (32 atoms, 18 k-points) to 1.9 min (40 atoms, 24 k-points) on 16 vCPUs (AMD EPYC), summing to 2.0 h.", "phono3py and FourPhonon, phonon Boltzmann transport with three-phonon scattering and randomly sampled four-phonon processes, after a fit of force constants to given forces (4 atoms, 3,969 three-phonon q-points): 2.9 min on 16 vCPUs (AMD EPYC).", "Together these used 32 vCPU-hours."]}}